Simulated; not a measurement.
{"formula": "BaSrAg2Bi2", "space_group": "P-3m1", "property": "relaxed structure and formation energy", "method": {"name": "r²SCAN+rVV10", "program": "our DFT code"}, "notes": ["A learned potential took the relaxation's first steps, and DFT finished it. No distortion of lower symmetry was looked for, except any that an order of spins or orbitals brings, so the crystal may be unstable against one.", "The values with spin–orbit coupling rest on a further run, with no atom moved. All the others leave it out. In our tests on six compounds, our DFT code and VASP differed by 0.01 eV per atom on average in the coupling's effect on the formation energy.", "The hull is built from a list of measured and predicted phases of these elements, in the same method. Most of those were relaxed by a learned potential and then loosely by DFT, which in a few left the potential's cell as it was.", "In our tests the cohesive energies of 22 transition metals missed by 0.4 eV per atom on average, and a compound carries its elements' errors in proportion.", "Without spin–orbit coupling, which lowers free atoms of Tl, Pb, Bi and Po, the cohesive energy is too high.", "The formation energy is relative to bcc Ba, fcc Sr (ferromagnetic in r²SCAN+rVV10, unlike the real metal; the moments lower that metal by about 8 meV per Sr atom), fcc Ag and rhombohedral Bi.", "Our list of phases has no other structure of this formula, so none was compared."], "caution": "Some of these results are doubtful; see the notes after them.", "structure": {"cell": {"a": 4.919, "c": 8.874}, "sites": [["Ba", "1a", 0, 0, 0], ["Sr", "1b", 0, 0, 0.5], ["Ag", "2d", "1/3", "2/3", 0.2754], ["Bi", "2d", "1/3", "2/3", 0.7428]], "relaxed_in": "r²SCAN+rVV10", "before_relaxation": {"source": "a calculated one from the Alexandria database", "space_group": "P-3m1", "cell": {"a": 4.992, "c": 9.042}, "sites": [["Ba", "1a", 0, 0, 0], ["Sr", "1b", 0, 0, 0.5], ["Ag", "2d", "1/3", "2/3", 0.2775], ["Bi", "2d", "1/3", "2/3", 0.7433]]}}, "values": {"formation_energy_eV_per_atom": -0.756, "energy_above_hull_meV_per_atom": 0, "cohesive_energy_eV_per_atom": 3.36, "band_gap_eV": 0.0, "states_at_fermi_level_per_eV_per_atom": 0.006, "unenhanced_sommerfeld_coefficient_mJ_per_K2_per_mol_of_atoms": 0.013, "density_g_per_cm3": 7.67, "volume_Å3_per_atom": 30.99, "magnetic_order": "none", "formation_energy_with_spin_orbit_eV_per_atom": -0.737, "band_gap_with_spin_orbit_eV": 0.0, "states_at_fermi_level_with_spin_orbit_per_eV_per_atom": 0.011, "dimensions_of_bonding": 3, "is_polar": false, "nearest_neighbours_Å": {"Ag–Bi": 2.84, "Sr–Ag": 3.47, "Ba–Bi": 3.64}, "neighbours": {"Ba": "6 Bi at 3.64 Å and 6 Ag at 3.75 Å", "Sr": "6 Ag at 3.47 Å and 6 Bi at 3.57 Å", "Ag": "3 Bi at 2.84 Å, 3 Sr at 3.47 Å and 3 Ba at 3.75 Å", "Bi": "3 Ag at 2.84 Å, 3 Sr at 3.57 Å and 3 Ba at 3.64 Å"}, "lowest_mixture_of_other_formulas": [{"formula": "BaAgBi", "space_group": "P6_3/mmc", "share_of_atoms": 0.5, "formation_energy_eV_per_atom": -0.791, "structure_is_from": "the Materials Project"}, {"formula": "SrAgBi", "space_group": "P6_3/mmc", "share_of_atoms": 0.5, "formation_energy_eV_per_atom": -0.714, "structure_is_from": "the Materials Project"}], "energy_above_that_mixture_meV_per_atom": -4}, "notes_on_the_results": {"notes": ["The states at the Fermi level are averaged over about 0.1 eV. The mesh of k-points doesn't resolve so few, so they and the Sommerfeld coefficient are only rough.", "The relaxed crystal is itself among the listed phases, one from OQMD.", "No lower state came from starting with parallel spins.", "It has no gap, as the valence and conduction bands overlap, by at least 0.06 eV.", "With spin–orbit coupling any gap is at most 0.03 eV.", "Its bands, in r²SCAN+rVV10, touch or overlap only slightly, and that functional can close a real gap."], "on_the_method": {"known_error": "On compounds with a large volume per atom in our tests, it missed measured formation enthalpies by 0.06 eV per atom and volumes by 1.7% on average. Its competing phases and elements may have used any of our builds. Put on one zero, their energies agreed within 0.13 meV per atom in nine of ten, but about one magnetic run in fifty ended in another state."}}, "run_times": {"relaxation_and_ground_state": ["The learned potential PET-MAD, first guess at the structure, which DFT may not use (6 atoms): 10 s on 4 vCPUs (AMD EPYC).", "Our DFT code, r²SCAN+rVV10 single point, 5 runs (6 atoms): from 6 s (196 k-points, light settings) to 12 s (576 k-points) on 4 vCPUs (AMD EPYC), summing to 49 s.", "Our DFT code, r²SCAN+rVV10 relaxation (6 atoms, 243 k-points, 5 steps): 9 s on 16 vCPUs (AMD EPYC).", "Our DFT code, r²SCAN+rVV10 single point with band energies, 2 runs (6 atoms, 288 k-points): 10 s (bands at 430 k-points) and 12 s (bands at 161 k-points) on 16 vCPUs (AMD EPYC).", "Our DFT code, r²SCAN+rVV10 single point with band energies, 2 runs (6 atoms, 288 k-points): 10 s (bands at 6 k-points) and 11 s (bands at 8 k-points) on 4 vCPUs (AMD EPYC).", "Our DFT code, r²SCAN+rVV10 single point with density of states (6 atoms, 144 k-points, 1,152-point k-mesh for the density of states): 9 s on 16 vCPUs (AMD EPYC).", "Our DFT code, r²SCAN+rVV10+SOC single point with density of states (6 atoms, 144 k-points, 1,152-point k-mesh for the density of states): 61 s on 16 vCPUs (AMD EPYC).", "Our DFT code, r²SCAN+rVV10+SOC single point with band energies (6 atoms, 144 k-points, bands at 9 k-points): 8 s on 16 vCPUs (AMD EPYC).", "Together these used 34 vCPU-minutes."]}}